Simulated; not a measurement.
{"formula": "Ca3CrN3", "space_group": "P6_3/m", "property": "optical response and colour of a metal", "method": {"name": "r²SCAN", "program": "dft", "known_error": "In our tests on 21 metals, its reflectance near 633 nm missed the measured one by 4 percentage points in the median, but by 19 to 28 in copper, TiN and AuAl₂, and in an earlier test by 38 in VN."}, "notes": ["The spectrum is that of independent particles, without local fields or spin–orbit coupling. The free electrons' damping isn't calculated, but taken as 0.1 eV. The transitions between bands are smeared by 0.1 eV, and their lifetimes, which would smooth peaks and dips, are left out.", "A reflectance is a flat surface's at normal incidence, and the colour is that of its mirror reflection in daylight. They and ε are means over polarisations. The film is free-standing and has that mean ε, and the sunlight is AM1.5G. The sphere is far smaller than the wavelength, and a value for a range is a mean over photon energy. The dip is the lowest clear local minimum from 390 to 750 nm, and its place is only rough."], "caution": "Some of these results are doubtful; see the notes after them.", "values": {"unscreened_plasma_energy_of_free_electrons_eV": null, "polarisation_of_plasmon_and_onset": "none, as they are those of the mean ε", "lowest_plasmon_eV": null, "interband_onset_eV": null, "reflectance_percent": {"450 nm": 23, "550 nm": 32, "633 nm": 28, "650 nm": 27}, "permittivity_at_633_nm": {"ε1": 8.6, "ε2": 4.2}, "dip_in_reflectance": {"wavelength_nm": 420, "reflectance_percent": 19}, "interband_ε2": {"0.5 eV": 13, "0.75 eV": 9.5, "1 eV": 3.6, "1.25 eV": 2.6, "1.5 eV": 3.6, "2 eV": 4.6, "3 eV": 2.4, "5 eV": 7.5}, "colour_CIELAB": {"L*": 62, "a*": -6, "b*": 12, "C*": 13}, "sunlight_absorbed_by_an_opaque_piece_percent": 73, "daylight_through_a_10_nm_film_percent": 48, "width_of_hyperbolic_range_eV": 0.0, "absorption_of_a_small_sphere_in_water_um2_per_um3": {"400 to 700 nm": 14, "700 to 1350 nm": 5.2}, "mean_interband_ε2_from_800_to_2500_nm": 5.7}, "structure": {"cell": {"a": 7.31, "c": 4.924}, "sites": [["Ca", "6h", 0.3535, 0.085, 0.25], ["Cr", "2c", "1/3", "2/3", 0.25], ["N", "6h", 0.1111, 0.6902, 0.25]], "relaxed_in": "r²SCAN", "starting_structure": "a guess, made by putting other elements into another crystal's structure, and relaxing or resizing it with learned potentials"}, "ground_state": {"method": "r²SCAN", "program": "dft", "energy_above_hull_meV_per_atom": 31, "magnetic_order": "none"}, "notes_on_the_results": {"notes": ["In this method it is a semimetal, whose few free carriers depend on how the Fermi level is smeared. Their plasma energy comes out about 1.1 eV (0.8 across c and 1.6 along c), which is too rough to count as a value, and the plasmon gets none either.", "Up to 8 eV, the mean ε₂ of the transitions between bands has local peaks of 14 at 0.4 eV, 9.0 at 2.2 eV, 7.5 at 5.0 eV and 4.3 at 6.9 eV. It is already over 1 at 0.3 eV, the lowest energy that is looked at, so no onset is given.", "At 633 nm, depending on the polarisation, it reflects 27% across c and 31% along c, a contrast of 4 points.", "Between 0.5 and 5 eV, a small sphere of it in water absorbs with its most prominent peak at 2.76 eV, where its cross-section for each volume is 22 μm² per μm³ and ε is −0.52 + 6.5i for the polarisation that absorbs most. By 5 eV that cross-section has risen further, to 35. The sphere's plasmon needs ε₁ near −3.5 and a small ε₂.", "From 6.99 eV to 7.39 eV, ε₁ is negative for one polarisation and positive for another, and that is the widest of several such stretches. But to count as hyperbolic it has to be larger in size than ε₂ in both, and no such range is 0.05 eV wide. Within that stretch it comes nearest at 7.20 eV, where ε is −1.0 + 4.0i across c and 2.1 + 2.0i along c.", "The remaining notes are on the crystal's structure and ground state.", "The crystal lies 31 meV per atom above another structure of this formula, a measured one (COD 1005045) in space group Cmcm."]}, "run_times": {"this_property": ["r²SCAN single point with independent-particle optics (14 atoms, 324 k-points, 169 bands, k·p interpolation between the k-points): 91 s on 4 vCPUs (Intel Xeon)."]}}